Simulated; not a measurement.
{"formula": "RbFeSe2", "space_group": "C2/c", "property": "band gap and magnetic moments under pressure", "method": {"name": "r²SCAN+rVV10, from cells of slightly less and more volume with the shape and atoms relaxed, at 0 K", "program": "dft", "known_error": "In our tests of r²SCAN on nine mostly stiff crystals without moments, the gap's dE/d ln V was on average 1.0 eV from the measured one and its dE/dP 7 meV per GPa, though a soft crystal's error per GPa can be many times that, and those tests say nothing of a magnet's slopes."}, "notes": ["The remaining notes are on the crystal's structure and ground state.", "Without a U, the gap in r²SCAN+rVV10 of a compound with moments on an open d shell can be several times too narrow.", "r²SCAN+rVV10 can choose the wrong magnetic order, or give one to a crystal that really has none."], "caution": "Some of these results are doubtful; see the notes after them.", "structure": {"cell": {"a": 7.384, "b": 11.986, "c": 5.688, "beta": 112.84}, "sites": [["Rb", "4e", 0, 0.141, 0.25], ["Fe", "4e", 0, 0.5025, 0.25], ["Se", "8f", 0.1962, 0.3893, 0.1027]], "relaxed_in": "r²SCAN+rVV10", "starting_structure": "a calculated one from the Materials Project"}, "values": {"gap_slope_with_pressure_meV_per_GPa": -42.3, "gap_slope_with_log_volume_eV": 0.81, "least_direct_gap_slope_with_log_volume_eV": 0.75, "log_moment_slope_with_log_volume": 0.18, "hydrostatic_bulk_modulus_GPa": 19.2}, "ground_state": {"method": "r²SCAN+rVV10", "program": "dft", "energy_above_hull_meV_per_atom": 0, "band_gap_eV": 1.09, "magnetic_order": "antiferromagnetic"}, "notes_on_the_results": {"notes": ["With 2% less and more volume (steps of 0.02 in ln V), and the shape and atoms relaxed, in the same magnetic order, the pressure changes by +0.40 and −0.36 GPa, which is a bulk modulus of 19.2 GPa. Each 1% of volume changes a by 0.42%, b by 0.40% and c by 0.13%, and the angles too.", "The r²SCAN+rVV10 gap changes by −17 meV when squeezed and by +16 meV when stretched, so dE/d ln V is 0.81 eV and dE/dP is −42.3 meV per GPa.", "The least direct gap changes by −15 meV when squeezed and by +15 meV when stretched, so its dE/d ln V is 0.75 eV and its dE/dP is −39.3 meV per GPa.", "The integral of the spin density's size, which is 0.94 μB per atom, changes by −0.38% when squeezed and by +0.36% when stretched, so d ln m/d ln V is 0.18.", "A slope of under 1 eV in the volume is within the method's error, so even its sign is unsure."]}, "run_times": {"this_property": ["r²SCAN+rVV10 relaxation in a fixed cell, 7 runs (8 atoms, 200 k-points, spin-polarised): from 25 s (1 step) to 62 s (4 steps) on 16 vCPUs (AMD EPYC), summing to 5.1 min.", "r²SCAN+rVV10 single point with band energies, 3 runs (8 atoms, 200 k-points, spin-polarised): from 23 s (bands at 51 k-points) to 29 s (bands at 45 k-points) on 16 vCPUs (AMD EPYC), summing to 80 s.", "Together these used 1.7 vCPU-hours."]}}